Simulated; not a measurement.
{"formula": "Sc2Co2In", "space_group": "Immm", "property": "electric field gradients and quadrupole couplings", "method": {"name": "r²SCAN", "program": "dft", "known_error": "In our tests on 74 crystals, none a known magnet or with a U, 83 quadrupole couplings lay typically 10% from the measured ones, but small ones can be far off, and in four salts with nearly degenerate d orbitals Fe's Mössbauer splittings were mostly 1.6 to 3 times too large."}, "notes": ["The gradients are for atoms at rest. Vzz is the tensor's principal value of largest size. A coupling is the size of eQVzz/h, for the isotope's tabulated quadrupole moment Q (Stone, IAEA, INDC(NDS)-0833, 2021).", "Spin–orbit coupling is left out, which can move the gradients at and beside In. In our tests it moved some heavy elements' by next to nothing, and Bi's in Bi₂Se₃ by over half.", "The gradients are those of the magnetic state, whose order, uneven filling of the orbitals or slight distortion can give a site a gradient or an asymmetry that the structure's symmetry forbids. Where it makes a site's atoms differ, the largest is given. An NQR line leaves out the hyperfine field of that order, which would split it.", "The remaining notes are on the crystal's structure and ground state.", "r²SCAN puts the magnetic metals Cr, Fe and Co too low in energy beside many of their compounds, so one that has been made can seem unstable, most of all where that element is among its competing phases.", "r²SCAN can give a metal moments that are too large, or that the real one lacks, and can choose the wrong order."], "caution": "Some of these results are doubtful; see the notes after them.", "structure": {"cell": {"a": 4.279, "b": 5.349, "c": 7.482}, "sites": [["Sc", "4i", 0, 0, 0.2929], ["Co", "4g", 0, 0.2934, 0], ["In", "2b", 0, 0.5, 0.5]], "relaxed_in": "r²SCAN", "starting_structure": "a calculated one from the Alexandria database"}, "values": {"sites": {"Sc": {"Vzz_1e21_V_per_m2": -1.32, "asymmetry": 0.59, "isotope": "45Sc", "quadrupole_coupling_size_MHz": 7.01, "highest_NQR_line_MHz": 1.45}, "Co": {"Vzz_1e21_V_per_m2": 1.31, "asymmetry": 0.08, "isotope": "59Co", "quadrupole_coupling_size_MHz": 13.3, "highest_NQR_line_MHz": 2.85}, "In": {"Vzz_1e21_V_per_m2": 19.1, "asymmetry": 0.62, "Vzz_axis": "along c", "isotope": "115In", "quadrupole_coupling_size_MHz": 356, "highest_NQR_line_MHz": 57.4}}}, "ground_state": {"method": "r²SCAN", "program": "dft", "energy_above_hull_meV_per_atom": 106, "magnetic_order": "antiferromagnetic"}, "notes_on_the_results": {"notes": ["By Löwdin's projections, In's p orbital along the axis of Vzz holds 0.89 electrons, and the two across it 1.00 each on average. These counts move charge from anions to cations, so they compare only between sites with like neighbours, and to about 0.03 electron. In our tests an imbalance of under 0.2 electron followed the gradient poorly.", "At Sc and Co, a coarser mesh of k-points may change the gradient by up to a quarter, or by 0.04 × 10²¹ V/m² where it is small.", "The remaining notes are on the crystal's structure and ground state.", "Another structure of this formula, one built by analogy with a form of Sc₂Ni₂In, in space group P4/mbm, lies 9 meV per atom below the crystal."]}, "run_times": {"this_property": ["r²SCAN single point with electric field gradients, 2 runs (10 atoms, spin-polarised): 50 s (1,056 k-points) and 94 s (2,288 k-points) on 16 vCPUs (Intel Xeon).", "r²SCAN single point (10 atoms, 576 k-points, spin-polarised): 34 s on 16 vCPUs (Intel Xeon).", "Together these used 47 vCPU-minutes."]}}